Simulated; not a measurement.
{"formula": "MnCuZn6", "space_group": "P4/mmm", "property": "magnetic ground state among collinear orders", "method": {"name": "r²SCAN", "program": "dft", "known_error": "On metals of V to Ni other than oxides and halides in our tests, it told rightly whether a magnet has a net moment or is an antiferromagnet in 82 of 96, made strong magnets' net moments 14% too large on average, and gave moments to 13 of 22 that have no magnetic order. Its competing phases and elements may have used any of our builds. Put on one zero, their energies agreed within 0.13 meV per atom in nine of ten, but about one magnetic run in fifty ended in another state."}, "notes": ["The moments are spins alone, and a site's is that within a sphere whose radius is about 0.4 of its atom's shortest bond.", "A label such as Zn1 counts that element's sites, in the structure's order.", "Moments that are too large can reverse the polarisation's sign, as they do in iron.", "In our tests r²SCAN made most magnetic metals' net moments too large, a few by over half. A weak moment can be several times too large, and even a large one may not be real."], "caution": "Some of these results are doubtful; see the notes after them.", "structure": {"cell": {"a": 3.92, "c": 7.034}, "sites": [["Mn", "1a", 0, 0, 0], ["Cu", "1b", 0, 0, 0.5], ["Zn", "1c", 0.5, 0.5, 0], ["Zn", "1d", 0.5, 0.5, 0.5], ["Zn", "4i", 0, 0.5, 0.2565]], "relaxed_in": "r²SCAN", "starting_structure": "a calculated one from the Alexandria database"}, "values": {"magnetic_order": "ferromagnetic", "kind_of_order_is_decided_in_this_method": true, "net_moment_μB_per_formula_unit": 3.47, "magnetisation_T": 0.37, "site_moments_μB": {"Mn": 3.58, "Zn1": -0.06}, "spin_polarisation_at_fermi_level_percent": -22, "list_of_orders": [{"order": "parallel spins", "energy_meV_per_magnetic_atom": 0}, {"order": "spins opposed in none of the Mn–Mn pairs at 3.91 Å and half at 7.10 Å", "energy_meV_per_magnetic_atom": 27}, {"order": "spins opposed in none of the Mn–Mn pairs at 3.91 Å and all at 7.10 Å", "energy_meV_per_magnetic_atom": 30}, {"order": "spins opposed in all of the Mn–Mn pairs at 3.91 Å and none at 7.10 Å", "energy_meV_per_magnetic_atom": 47}]}, "ground_state": {"method": "r²SCAN", "program": "dft", "energy_above_hull_meV_per_atom": 27}, "notes_on_the_results": {"notes": ["By their coarse meshes of k-points, the list's energies can be several meV off.", "The polarisation is averaged over about 0.1 eV, and is negative since it favours the minority spin.", "This is the lowest state found from seven collinear starts. The list's distances and energies, per Mn, are from rougher runs with fewer k-points, on the structure relaxed from parallel spins. With the two compared states relaxed and with the full k-points, the best other state (spins opposed in none of the pairs at 3.91 Å and all at 7.10 Å) lies 30 meV per Mn higher. The list leaves out further states, from +89 up."]}}